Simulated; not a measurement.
{"title": "On GaF₃(01-12) at its sixfold site, one Ga atom takes 1 Br in exchange for the surface's halide", "sort": "ligand exchange", "process": "A model of a step in thermal atomic layer etching. Materials and reagents are varied systematically, so this pair needn't be a known or workable etch.", "surface": "GaF₃(01-12) at its sixfold site. The reacting atom is one of the top Ga atoms, chosen for its bonds to F. It starts with 6 F as neighbours, of which 1 F is terminal.", "notation": "Each energy is that of its equation's right side less the left, so it's negative where energy is released. What isn't in square brackets is a gas.", "series": [{"series": "On fluorides and fluorinated surfaces, a metal atom takes 1 Br in exchange for the surface's halide", "what_changes": "the surface", "here": "GaF₃(01-12) at its sixfold site"}, {"series": "On surfaces of GaF₃, a metal atom takes 1 Br in exchange for the surface's halide", "what_changes": "the face or the site", "here": "GaF₃(01-12) at its sixfold site"}, {"series": "On GaF₃(01-12) at its sixfold site, one Ga atom takes 1 of an anionic ligand in exchange for the surface's halide", "what_changes": "the ligand", "here": "Br"}, {"series": "On GaF₃(01-12) at its sixfold site, one Ga atom takes one Br after another", "what_changes": "their number", "here": 1}], "method": {"slab": "The slab was cut from the crystal, at r²SCAN+rVV10's lattice, as a stoichiometric and nonpolar one whose ending the learned potential PET-MAD chose. Both its sides were relaxed in r²SCAN+rVV10 before its lowest atoms were held. For this record DFT relaxed all but the 56 held atoms of the slab's 192 (Ga₄₈F₁₄₄), in a periodic cell of 14.21 by 14.21 Å at 86° (2.01 nm²) that is 30 Å high.", "dft": "Plane-wave PAW DFT in our DFT code, with a cutoff of 570 eV (around which the plane waves fade out), the Γ point alone, Gaussian smearing of 0.02 eV and a dipole correction. Each gas is one molecule in a box, at the same cutoff. Structures were converged on r²SCAN+rVV10's own forces, to 0.03 eV/Å unless a doubt says otherwise, by our optimiser, in which a learned potential only chooses the next point. Each energy is then a single point with a search for lower electronic states, magnetic ones included. The values in HSE06-D3(BJ), rev-vdW-DF2, RPBE and ωB97M-V are such single points on r²SCAN+rVV10's structures, and not those methods' own minima or saddles. RPBE has no dispersion term, so can put a state that dispersion binds, as it does a large adsorbed molecule, far too high.", "search": "Each changed surface was searched with the potential PET-MAD-S 1.6, learned from r²SCAN without spin, with D3(BJ) added, in 144 to 816 relaxations from random starts, short hot dynamics, ligands placed anew and hops of anions. Only forms in which every ligand is whole and bonded to the reacting atom, and no other metal atom has moved by over 1.6 Å, were counted. Those counts include a deeper search, from new starts and with more moves of anions, for the surface without its Ga atom and 3 F. The vacancy was also searched without the limit on moves. Molecules' shapes and spins were searched with the learned potential OrbMol-v2. DFT relaxed the lowest one or few of each, and its own lowest is given. A lower form may exist.", "crystal": "The bulk crystal is GaF₃ in the space group R-3c, relaxed in r²SCAN+rVV10, with a 5×5×5 mesh of k-points."}, "known_errors": ["This sort missed our check against the temperatures at which chlorosilanes and TiCl₄ begin to etch fluoride powders, which tests only an order. Over 17 cases, the energy of an atom's whole removal from one flat face in r²SCAN+rVV10 put 28 of 38 like pairs (74%) in the measured order, where the mark was 75% and chance gives 50%. Those cases rest on seven slabs, and no other ligand or sort of surface was tested.", "A search with twice the effort and another seed led DFT to a form of one of the changed surfaces over 0.1 eV lower in 11 of 46 repeated cases (by up to 1.33 eV). Those repeats were made without any deeper search. On halides, slabs with 1.5 to 2.1 times the atoms changed 12 cases' energies by 0.076 eV on average (2.1% of their mean size), and by at most 0.22. VASP, on the same structures and where it found the same total moments, changed 26 cases' energies by 0.035 eV on average (1.3% of their mean size), and by at most 0.18. A finer k-mesh changed 24 cases' energies by 0.007 eV on average (0.2% of their mean size), and by at most 0.08.", "With two or more ligands on the atom, one search alone can miss a far lower form. ", "Molecules and crystals passed our check of the changes between like cases, against measured or tabulated enthalpies, which include the vibrations that these energies lack. r²SCAN+rVV10's mean errors, with their shares of the enthalpies' mean size, were 0.17 eV (5%) for 19 sublimations of halides, 0.10 eV (9%) for 13 gaseous dimers and adducts, 0.31 eV (33%) for 9 gas reactions that each exchange two to four F for Cl (half of it from InF₃ alone) and 0.33 eV (35%) for 4 reactions that form gaseous acetylacetonates. In the first two groups its values mostly lie above the enthalpies. On r²SCAN+rVV10's structures the four shares were 4, 8, 50 and 52% in HSE06-D3(BJ); 11, 10, 39 and 46% in rev-vdW-DF2; 43, 42, 41 and 53% in RPBE; 4, 5, 35 and 24% in ωB97M-V.", "Energies are electronic ones, extrapolated to no smearing, with no zero-point, thermal or entropy terms and no spin–orbit coupling. They hold for this slab and coverage, and the slab's size wasn't varied for this case.", "These are differences between minima. No barrier was calculated, nor any decomposition of the ligands, and each gas is the one written molecule, though some would condense or form larger ones."], "values": [{"quantity": "energy to take up the last ligand from its acid", "definition": "[the starting surface] + HBr → [the surface with 1 Br on its Ga atom and 1 F fewer] + HF", "eV": {"r²SCAN+rVV10": -0.32, "HSE06-D3(BJ)": -0.45, "rev-vdW-DF2": -0.36, "RPBE": -0.21, "ωB97M-V": -0.37}, "agreement": "The 4 methods with dispersion agree on the sign, and span 0.13 eV, or 41% of r²SCAN+rVV10's value. RPBE, without dispersion, has the same sign as r²SCAN+rVV10."}, {"quantity": "energy for the atom to leave with its ligands", "definition": "[the surface with 1 Br on its Ga atom and 1 F fewer] → [the surface without its Ga atom and 3 F] + GaF₂Br", "eV": {"r²SCAN+rVV10": 4.42, "HSE06-D3(BJ)": 3.93, "rev-vdW-DF2": 3.42, "RPBE": 1.72, "ωB97M-V": 4.19}, "agreement": "The 4 methods with dispersion agree on the sign, and span 1.00 eV, or 23% of r²SCAN+rVV10's value. RPBE, without dispersion, has the same sign as r²SCAN+rVV10."}, {"quantity": "energy for the atom to leave as its plain halide", "definition": "[the starting surface] → [the surface without its Ga atom and 3 F] + GaF₃", "eV": {"r²SCAN+rVV10": 4.67, "HSE06-D3(BJ)": 4.11, "rev-vdW-DF2": 3.62, "RPBE": 2.06, "ωB97M-V": 4.39}, "agreement": "The 4 methods with dispersion agree on the sign, and span 1.05 eV, or 22% of r²SCAN+rVV10's value. RPBE, without dispersion, has the same sign as r²SCAN+rVV10."}, {"quantity": "energy of the whole removal from this site", "definition": "[the starting surface] + HBr → [the surface without its Ga atom and 3 F] + GaF₂Br + HF", "eV": {"r²SCAN+rVV10": 4.1, "HSE06-D3(BJ)": 3.47, "rev-vdW-DF2": 3.07, "RPBE": 1.51, "ωB97M-V": 3.81}, "agreement": "The 4 methods with dispersion agree on the sign, and span 1.03 eV, or 25% of r²SCAN+rVV10's value. RPBE, without dispersion, has the same sign as r²SCAN+rVV10."}, {"quantity": "energy of the vacancy's healing", "definition": "[the surface without its Ga atom and 3 F] → [the surface without its Ga atom and 3 F, with its other metal atoms free to change sites]", "eV": {"r²SCAN+rVV10": -0.97, "HSE06-D3(BJ)": -0.92, "rev-vdW-DF2": -0.96, "RPBE": -1.15, "ωB97M-V": -0.94}, "agreement": "The 4 methods with dispersion agree on the sign, and span 0.05 eV, or 5% of r²SCAN+rVV10's value. RPBE, without dispersion, has the same sign as r²SCAN+rVV10."}, {"quantity": "energy of the whole removal from the bulk crystal", "definition": "[one Ga atom's share of the bulk crystal] + HBr → GaF₂Br + HF", "eV": {"r²SCAN+rVV10": 2.36, "HSE06-D3(BJ)": 1.9, "rev-vdW-DF2": 1.66, "RPBE": 0.59, "ωB97M-V": 2.18}, "agreement": "The 4 methods with dispersion agree on the sign, and span 0.70 eV, or 30% of r²SCAN+rVV10's value. RPBE, without dispersion, has the same sign as r²SCAN+rVV10."}, {"quantity": "dimerisation energy of the product", "definition": "2 GaF₂Br → (GaF₂Br)₂", "eV": {"r²SCAN+rVV10": -1.82, "HSE06-D3(BJ)": -1.63, "rev-vdW-DF2": -1.46, "RPBE": -1.08, "ωB97M-V": -1.72}, "agreement": "The 4 methods with dispersion agree on the sign, and span 0.36 eV, or 20% of r²SCAN+rVV10's value. RPBE, without dispersion, has the same sign as r²SCAN+rVV10."}, {"quantity": "energy to take up the last ligand from another reagent", "definition": "[the starting surface] + SiBr₄ → [the surface with 1 Br on its Ga atom and 1 F fewer] + SiFBr₃", "eV": {"r²SCAN+rVV10": -0.87, "HSE06-D3(BJ)": -0.86, "rev-vdW-DF2": -0.84, "RPBE": -0.67, "ωB97M-V": -0.91}, "agreement": "The 4 methods with dispersion agree on the sign, and span 0.07 eV, or 8% of r²SCAN+rVV10's value. RPBE, without dispersion, has the same sign as r²SCAN+rVV10."}, {"quantity": "energy of the whole removal from this site by that reagent", "definition": "[the starting surface] + SiBr₄ → [the surface without its Ga atom and 3 F] + GaF₂Br + SiFBr₃", "eV": {"r²SCAN+rVV10": 3.55, "HSE06-D3(BJ)": 3.07, "rev-vdW-DF2": 2.59, "RPBE": 1.05, "ωB97M-V": 3.28}, "agreement": "The 4 methods with dispersion agree on the sign, and span 0.96 eV, or 27% of r²SCAN+rVV10's value. RPBE, without dispersion, has the same sign as r²SCAN+rVV10."}], "notes": ["The energies of leaving and removal are to the vacancy at the atom's own site. Adding the energy of healing gives them once its neighbours have moved."], "states": {"about": "All of these are r²SCAN+rVV10's, unless a key names another method. An atom's number is its place in the cell, and a bonded neighbour is any atom within about 1.3 times the sum of the covalent radii. A slab's gap and edges are those of the whole thin slab at its k-points, surface states and underside included, so they aren't the material's own. Where a molecule has no bound empty level, its LUMO is a state of its box. The dipole is the whole cell's, and is positive where its positive end is on top. Numbers differ from state to state. Positions are those of the reacting atom, its ligands and their bonded neighbours, or of the atoms around a vacancy, with the vacuum along +z.", "each": [{"state": "the starting surface", "formula": "Ga₄₈F₁₄₄", "bonded_neighbours_Å": {"Ga46": "F182 1.74, F141 1.92, F149 1.94, F171 1.94, F168 1.96, F128 1.96"}, "bonds_that_tie_it_to_the_surface_Å": {"Ga46": [1.92, 1.94, 1.94, 1.96, 1.96]}, "bader_charges_e": {"Ga46": 2.22}, "gap_eV": {"r²SCAN+rVV10": 4.49, "HSE06-D3(BJ)": 6.03}, "band_edges_from_the_vacuum_eV": {"r²SCAN+rVV10": {"highest_filled": -10.25, "lowest_empty": -5.76}, "HSE06-D3(BJ)": {"highest_filled": -11.43, "lowest_empty": -5.4}}, "dipole_e_Å": 0.0, "positions_Å": "Ga46 4.77 7.76 15.10; F128 5.06 7.21 13.24; F141 6.63 7.32 15.37; F149 4.32 5.91 15.44; F168 5.35 9.52 14.47; F171 2.97 8.10 14.45; F182 4.41 8.32 16.70"}, {"state": "the surface with 1 Br on its Ga atom and 1 F fewer", "formula": "Ga₄₈BrF₁₄₃", "other_starts_relaxed_by_dft_lie_higher_by_eV": [0.08, 0.3], "bonded_neighbours_Å": {"Ga46": "F141 1.94, F149 1.95, F171 1.96, F168 1.97, F128 2.00, Br192 2.28"}, "bonds_that_tie_it_to_the_surface_Å": {"Ga46": [1.94, 1.95, 1.96, 1.97, 2.0]}, "ligands'_bonds_to_metal_atoms_Å": ["Br: Br192–Ga46 2.28"], "rise_from_its_starting_place_Å": 0.06, "bader_charges_e": {"Ga46": 2.03, "Br192": -0.48}, "gap_eV": {"r²SCAN+rVV10": 2.81, "HSE06-D3(BJ)": 3.74}, "band_edges_from_the_vacuum_eV": {"r²SCAN+rVV10": {"highest_filled": -8.45, "lowest_empty": -5.65}, "HSE06-D3(BJ)": {"highest_filled": -9.03, "lowest_empty": -5.28}}, "dipole_e_Å": 0.14, "positions_Å": "Ga46 4.76 7.77 15.16; F128 5.04 7.23 13.26; F141 6.63 7.31 15.35; F149 4.32 5.89 15.42; F168 5.34 9.52 14.48; F171 2.97 8.11 14.45; Br192 4.33 8.42 17.30"}, {"state": "HBr", "formula": "HBr", "bonded_neighbours_Å": {"H1": "Br2 1.42"}, "bader_charges_e": {"H1": 0.13, "Br2": -0.13}}, {"state": "HF", "formula": "HF", "bonded_neighbours_Å": {"H1": "F2 0.92"}, "bader_charges_e": {"H1": 0.72, "F2": -0.72}}, {"state": "the surface without its Ga atom and 3 F", "formula": "Ga₄₇F₁₄₁", "other_starts_relaxed_by_dft_lie_higher_by_eV": [0.04, 0.28, 0.29, 0.38], "bonded_neighbours_Å": {"F178": "Ga34 1.86, Ga44 2.02", "F165": "Ga42 1.74", "F140": "Ga31 1.74", "F127": "Ga25 1.88, Ga34 1.93", "Ga34": "F147 1.80, F148 1.85, F178 1.86, F127 1.93, F170 1.94", "Ga44": "F168 1.84, F95 1.85, F171 1.87, F169 1.95, F178 2.02, F179 2.05", "Ga35": "F177 1.73, F162 1.84, F142 1.87, F149 1.89, F143 1.94"}, "gap_eV": {"r²SCAN+rVV10": 4.25, "HSE06-D3(BJ)": 5.78}, "dipole_e_Å": 0.52, "positions_Å": "Ga34 4.30 5.63 14.39; Ga35 4.36 0.48 15.04; Ga44 1.24 7.34 14.86; F127 5.02 6.93 13.16; F140 6.70 7.30 15.70; F165 5.46 9.54 14.65; F178 3.23 7.01 15.01"}, {"state": "GaF₂Br", "formula": "GaBrF₂", "bonded_neighbours_Å": {"Ga1": "F3 1.72, F2 1.72, Br4 2.22"}, "bader_charges_e": {"Ga1": 1.83, "F2": -0.7, "F3": -0.7, "Br4": -0.43}, "homo_lumo_gap_eV": {"r²SCAN+rVV10": 5.43, "HSE06-D3(BJ)": 6.3}, "positions_Å": "Ga1 8.11 7.86 7.89; F2 8.45 9.54 7.93; F3 7.10 7.34 6.59; Br4 8.90 6.45 9.41"}, {"state": "GaF₃", "formula": "GaF₃", "bonded_neighbours_Å": {"Ga1": "F4 1.72, F2 1.72, F3 1.72"}, "bader_charges_e": {"Ga1": 2.07, "F4": -0.69}}, {"state": "the surface without its Ga atom and 3 F, with its other metal atoms free to change sites", "formula": "Ga₄₇F₁₄₁", "other_starts_relaxed_by_dft_lie_higher_by_eV": [0.09, 0.1, 0.11, 0.23], "bonded_neighbours_Å": {"F168": "Ga31 1.72", "Ga31": "F168 1.72, F139 1.84, F138 1.90, F165 1.91, F127 2.01", "F165": "Ga42 1.85, Ga31 1.91", "F127": "Ga25 1.86, Ga31 2.01", "Ga34": "F140 1.72, F149 1.84, F147 1.87, F146 1.92, F171 1.93", "Ga36": "F177 1.76, F146 1.85, F89 1.87, F101 1.88, F104 1.91", "Ga44": "F95 1.85, F170 1.86, F169 1.89, F172 1.95, F97 1.98, F96 1.99", "Ga15": "F174 1.71, F179 1.89, F137 1.90, F99 1.91, F95 1.92"}, "gap_eV": {"r²SCAN+rVV10": 4.44, "HSE06-D3(BJ)": 5.98}, "dipole_e_Å": 0.3}, {"state": "(GaF₂Br)₂", "formula": "Ga₂Br₂F₄", "bonded_neighbours_Å": {"Ga1": "F2 1.72, F7 1.90, F3 1.90, Br4 2.22", "Ga5": "F6 1.72, F3 1.90, F7 1.90, Br8 2.22"}, "bader_charges_e": {"Ga1": 1.88, "Ga5": 1.88, "F7": -0.74, "Br8": -0.44}}, {"state": "SiBr₄", "formula": "SiBr₄", "bonded_neighbours_Å": {"Si1": "Br4 2.19, Br3 2.19, Br5 2.19, Br2 2.19"}, "bader_charges_e": {"Si1": 2.72, "Br5": -0.68}}, {"state": "SiFBr₃", "formula": "SiBr₃F", "bonded_neighbours_Å": {"Si1": "F2 1.58, Br3 2.18, Br4 2.18, Br5 2.18"}, "bader_charges_e": {"Si1": 2.94, "F2": -0.86, "Br5": -0.69}}]}, "run_times": ["r²SCAN+rVV10 relaxation in our DFT code, with the learned potential PET-MAD choosing the steps, 14 runs (188 to 192 atoms): 59 to 524 s each on 16 vCPUs (AMD EPYC, Intel Xeon).", "r²SCAN+rVV10 single point in our DFT code, with a search for lower electronic states, 14 runs (188 to 192 atoms): 106 to 351 s each on 16 vCPUs (AMD EPYC, Intel Xeon).", "search for low forms with the learned potential PET-MAD and D3(BJ), 6 runs (188 to 192 atoms): 2,716 to 7,523 s each on 16 vCPUs (AMD EPYC, Intel Xeon).", "rev-vdW-DF2 single point in our DFT code, with a search for lower electronic states, 4 runs (188 to 192 atoms): 71 to 263 s each on 16 vCPUs (AMD EPYC, Intel Xeon).", "RPBE single point in our DFT code, with a search for lower electronic states, 4 runs (188 to 192 atoms): 50 to 232 s each on 16 vCPUs (AMD EPYC, Intel Xeon).", "HSE06-D3(BJ) single point in our DFT code, with a search for lower electronic states (192 atoms): 21 s on one H200.", "ωB97M-V single point in our DFT code, with a search for lower electronic states (192 atoms): 58 s on one H200.", "HSE06-D3(BJ) single point in our DFT code, with a search for lower electronic states (192 atoms): 21 s on one H100.", "ωB97M-V single point in our DFT code, with a search for lower electronic states, 3 runs (188 to 192 atoms): 56 s each on one H100.", "search for a molecule's low forms with the learned potential OrbMol-v2, 7 runs (2 to 7 atoms): 9 to 22 s each on 8 vCPUs (AMD EPYC, Intel Xeon).", "r²SCAN+rVV10 relaxation of a molecule in our DFT code, with the learned potential OrbMol-v2 choosing the steps, 7 runs (2 to 8 atoms): 12 to 36 s each on 16 vCPUs (AMD EPYC, Intel Xeon).", "r²SCAN+rVV10 single point of a molecule in our DFT code, with a search for lower electronic states, 6 runs (2 to 5 atoms): 29 to 58 s each on 8 vCPUs (AMD EPYC, AMD EPYC 9755).", "rev-vdW-DF2 single point of a molecule in our DFT code, with a search for lower electronic states, 6 runs (2 to 5 atoms): 18 to 43 s each on 8 vCPUs (AMD EPYC, AMD EPYC 9755).", "RPBE single point of a molecule in our DFT code, with a search for lower electronic states, 6 runs (2 to 5 atoms): 9 to 18 s each on 8 vCPUs (AMD EPYC, AMD EPYC 9755).", "HSE06-D3(BJ) single point of a molecule in our DFT code, with a search for lower electronic states, 3 runs (2 to 4 atoms): 19 to 23 s each on 8 vCPUs (AMD EPYC).", "ωB97M-V single point of a molecule in our DFT code, with a search for lower electronic states, 3 runs (2 to 4 atoms): 59 to 66 s each on 8 vCPUs (AMD EPYC).", "HSE06-D3(BJ) single point in our DFT code, with a search for lower electronic states, 2 runs (188 atoms): 686 to 738 s each on 16 vCPUs (AMD EPYC, Intel Xeon).", "a run of our DFT code that needed more memory, 2 runs (188 atoms): 745 to 1,726 s each on 16 vCPUs (Intel Xeon).", "HSE06-D3(BJ) single point of a molecule in our DFT code, with a search for lower electronic states, 2 runs (4 to 8 atoms): 41 to 76 s each on 16 vCPUs (AMD EPYC 9755).", "ωB97M-V single point of a molecule in our DFT code, with a search for lower electronic states, 2 runs (4 to 8 atoms): 110 to 151 s each on 16 vCPUs (AMD EPYC 9755).", "r²SCAN+rVV10 single point of a molecule in our DFT code, with a search for lower electronic states (8 atoms): 45 s on 16 vCPUs (Intel Xeon).", "rev-vdW-DF2 single point of a molecule in our DFT code, with a search for lower electronic states (8 atoms): 29 s on 16 vCPUs (Intel Xeon).", "RPBE single point of a molecule in our DFT code, with a search for lower electronic states (8 atoms): 16 s on 16 vCPUs (Intel Xeon).", "HSE06-D3(BJ) single point of a molecule in our DFT code, with a search for lower electronic states, 2 runs (5 atoms): 11 s each on one H200.", "ωB97M-V single point of a molecule in our DFT code, with a search for lower electronic states (5 atoms): 17 s on one H100.", "ωB97M-V single point of a molecule in our DFT code, with a search for lower electronic states (5 atoms): 17 s on one H200.", "r²SCAN+rVV10 single point of the bulk crystal in our DFT code, with a search for lower electronic states (8 atoms): 5 s on 16 vCPUs (AMD EPYC).", "rev-vdW-DF2 single point of the bulk crystal in our DFT code, with a search for lower electronic states (8 atoms): 5 s on 16 vCPUs (AMD EPYC).", "RPBE single point of the bulk crystal in our DFT code, with a search for lower electronic states (8 atoms): 4 s on 16 vCPUs (AMD EPYC).", "HSE06-D3(BJ) single point of the bulk crystal in our DFT code, with a search for lower electronic states (8 atoms): 56 s on 16 vCPUs (AMD EPYC).", "ωB97M-V single point of the bulk crystal in our DFT code, with a search for lower electronic states (8 atoms): 18 s on one H200."]}